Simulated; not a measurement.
{"formula": "Li6Ir2O7", "space_group": "P-1", "property": "relaxed structure and formation energy", "method": {"name": "r²SCAN", "program": "our DFT code", "known_error": "On oxides and halides in our tests, it missed measured formation enthalpies by 0.07 eV per atom and volumes by 1% on average. Its competing phases and elements may have used any of our builds. Put on one zero, their energies agreed within 0.13 meV per atom in nine of ten, but about one magnetic run in fifty ended in another state."}, "notes": ["A learned potential took the relaxation's first steps, and DFT finished it. No distortion of lower symmetry was looked for, except any that an order of spins or orbitals brings, so the crystal may be unstable against one.", "The values with spin–orbit coupling rest on a further run, with no atom moved. All the others leave it out. In our tests on six compounds, our DFT code and VASP differed by 0.01 eV per atom on average in the coupling's effect on the formation energy.", "The hull is built from a list of measured and predicted phases of these elements, in the same method. Most of those were relaxed by a learned potential and then loosely by DFT, which in a few left the potential's cell as it was.", "In our tests the cohesive energies of 22 transition metals missed by 0.4 eV per atom on average, and a compound carries its elements' errors in proportion.", "A label such as Li1 counts that element's sites, in the structure's order.", "The formation energy is relative to bcc Li, fcc Ir and O₂ molecules.", "Our list of phases has no other structure of this formula, so none was compared."], "caution": "Some of these results are doubtful; see the notes after them.", "values": {"formation_energy_eV_per_atom": -1.602, "energy_above_hull_meV_per_atom": 51, "cohesive_energy_eV_per_atom": 4.51, "band_gap_eV": 0.29, "gap_is_direct": false, "least_direct_gap_eV": 0.35, "density_g_per_cm3": 6.41, "volume_Å3_per_atom": 9.3, "magnetic_order": "none", "formation_energy_with_spin_orbit_eV_per_atom": -1.616, "band_gap_with_spin_orbit_eV": 0.23, "least_direct_gap_with_spin_orbit_eV": 0.27, "dimensions_of_bonding": 3, "is_polar": false, "nearest_neighbours_Å": {"Li–O": 1.91, "Ir–O": 1.98}, "neighbours": {"Li1 and Li2": "5 O at 1.91 to 2.29 Å [LiO₅ square pyramid]", "Li3": "5 O at 1.92 to 2.08 Å [LiO₅ square pyramid]", "Ir": "6 O at 1.98 to 2.09 Å and 1 Ir at 2.60 Å [IrO₆ octahedron, angles 80 to 100°]", "O1 and O4": "4 Li at 1.93 to 2.29 Å and 2 Ir at 2.01 to 2.09 Å", "O2": "5 Li at 1.91 to 2.08 Å and 1 Ir at 1.98 Å", "O3": "4 Li at 1.94 to 2.14 Å and 2 Ir at 2.00 and 2.06 Å"}, "shortest_distances_of_other_pairs_Å": {"Li–Li": 2.57, "Li–Ir": 2.83}, "lowest_mixture_of_other_formulas": [{"formula": "Li3IrO4", "space_group": "C2/m", "share_of_atoms": 0.853, "formation_energy_eV_per_atom": -1.658, "structure_is_from": "OQMD"}, {"formula": "Li2O", "space_group": "Fm-3m", "share_of_atoms": 0.12, "formation_energy_eV_per_atom": -1.982, "structure_is_from": "the Materials Project"}, {"formula": "Ir", "share_of_atoms": 0.027}], "energy_above_that_mixture_meV_per_atom": 51}, "structure": {"cell": {"a": 5.022, "b": 4.993, "c": 5.863, "alpha": 72.69, "beta": 89.71, "gamma": 83.59}, "sites": [["Li", "2i", 0.1221, 0.2716, 0.1698], ["Li", "2i", 0.1217, 0.3011, 0.6912], ["Li", "2i", 0.4326, 0.7235, 0.5631], ["Ir", "2i", 0.3814, 0.7714, 0.0609], ["O", "1a", 0, 0, 0], ["O", "2i", 0.2404, 0.5262, 0.3559], ["O", "2i", 0.2743, 0.5097, 0.8868], ["O", "2i", 0.4921, 0.0036, 0.2644]], "relaxed_in": "r²SCAN", "before_relaxation": {"source": "a calculated one from the Open Quantum Materials Database", "space_group": "P-1", "cell": {"a": 5.042, "b": 5.079, "c": 5.878, "alpha": 72.85, "beta": 89.63, "gamma": 80.64}, "sites": [["Li", "2i", 0.131, 0.2778, 0.1732], ["Li", "2i", 0.1359, 0.2983, 0.6836], ["Li", "2i", 0.4232, 0.73, 0.5594], ["Ir", "2i", 0.3704, 0.7624, 0.0643], ["O", "1a", 0, 0, 0], ["O", "2i", 0.2372, 0.5282, 0.3637], ["O", "2i", 0.2716, 0.5103, 0.8781], ["O", "2i", 0.4935, 0.0043, 0.2558]]}}, "notes_on_the_results": {"notes": ["With a gap as narrow as this crystal's, r²SCAN can put the wrong valley lowest, as it does in Ge.", "Through its 5 O, Li1 shares edges with 4 Li and 4 Ir, and corners with 8 Li (Li–O–Li 97 to 180°) and 1 Ir. Through their 5 O, Li2 and Li3 each share edges with 5 Li and 3 Ir, and corners with 7 Li (Li–O–Li 97 to 180°) and 2 Ir. Through its 6 O, Ir shares edges with 10 Li and 2 Ir, and corners with 5 Li and 1 Ir (Ir–O–Ir 180°).", "No lower state came from starting with parallel or opposed spins.", "The band gap is indirect, from the zone-boundary point k = (0.5, 0, 0) to a point near k = (0.21, −0.14, 0.01). The least direct gap lies at the zone-boundary point k = (0.5, 0.5, 0). Here k is in the reciprocal axes of the conventional cell.", "Spin–orbit coupling changes the gap by at most a third, and on average narrows the direct gaps by under a third of the least one, so the bands are taken not to be inverted by it.", "In r²SCAN, a gap as narrow as this crystal's is often half the real one, or less."]}, "run_times": {"relaxation_and_ground_state": ["The learned potential PET-MAD, first guess at the structure, which DFT may not use (15 atoms): 11 s on 4 vCPUs (AMD EPYC).", "Our DFT code, r²SCAN single point, 6 runs (15 atoms): from 10 s to 25 s (both of those: 144 k-points, light settings) on 4 vCPUs (Intel Xeon), summing to 2.0 min.", "Our DFT code, r²SCAN single point, 12 runs: from 10 s to 30 s (both of those: 30 atoms, 72 k-points, spin-polarised, light settings) on 16 vCPUs (Intel Xeon), summing to 2.9 min.", "Our DFT code, r²SCAN relaxation (15 atoms, 144 k-points, 8 steps): 17 s on 16 vCPUs (Intel Xeon).", "Our DFT code, r²SCAN single point with band energies, 2 runs (15 atoms, 180 k-points): 7 s (bands at 30 k-points) and 19 s (bands at 468 k-points) on 16 vCPUs (Intel Xeon).", "Our DFT code, r²SCAN+SOC single point with band energies, 2 runs (15 atoms, 100 k-points): 17 s (bands at 13 k-points) and 18 s (with a search for the band edges over many further k-points) on 16 vCPUs (Intel Xeon).", "Together these used 76 vCPU-minutes."]}}